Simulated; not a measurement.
{"material": "amorphous SiO₂/largely crystalline HfO₂ with an oxide layer of 50% Ce and 50% Li", "family": "dipole layers between amorphous silica and largely crystalline hafnia", "design": {"dopant": "Li", "codopant": "Ce", "share": 50}, "added_cations_1e14_per_cm2": {"Ce": 3.63, "Li": 3.63}, "method": "Learned potentials made this structure. NEP89 quenched the two films, and PET-MAD relaxed them, and then, with every mass set to 25 u, melted the middle of the stack at 5000 K, held it at 3200 K for 4.5 ps, cooled it to 1400 K in 9 ps and then to 100 K, and relaxed it. r²SCAN at 500 eV (PAW, Γ point, dipole correction) then relaxed it for up to 12 steps, towards 0.12 eV/Å. Atoms tagged 0 stayed where the potentials put them, and those tagged 2 moved as one body. The undoped stacks' and crystalline oxides' values were calculated beforehand in the DFT code, with the same PAW files. A threshold shift is the vacuum step of a blank, which is the same stack with a layer of HfO₂, less this stack's.", "check_against_measurements": "This method missed its check: for six elements, differences between mean shifts were 0.32 V off, where 0.25 was allowed and predicting no change gives 0.44. That supports a large change's direction, and not its size. The other quantities are unchecked. No measured shift was compared for Ce. No measured shift was compared for Li.", "limits": "There is no silicon channel, gate metal or fixed charge, and the layer was put at the interface by hand. The potentials have no explicit long-range electrostatics. PET-MAD's energies favour large dipoles more than r²SCAN's do, so it probably exaggerates differences between layers. The slab's free faces can set its gap. The melt's height is fixed by an assumed volume for each oxide, which the added thickness mostly repeats.", "note": "This is one small glass. Its step scatters from glass to glass by 0.6 to 1.2 V, depending on the layer, so only the mean of many is a prediction. A state's shares are as the DFT code divides it among the atoms, and another division would give other shares.", "zero_of_the_shifts": "The blank only adds HfO₂ to HfO₂, which should shift nothing, yet its vacuum step lies 0.26 ± 0.05 V from that of the stack with no layer, for an unknown cause. So the zero of these shifts is unsure by about that much, and those from the blank were mostly more negative than the measured ones.", "threshold_shift_of_all_cells_V": {"mean": -0.729, "standard_error": 0.064, "cells": 121, "mean_from_the_stack_with_no_layer": -0.467}, "r2SCAN": {"vacuum_step_hafnia_less_silica_eV": -1.406, "slab_gap_eV": 1.553, "highest_filled_state_shares": {"O": 0.93, "Si": 0.03, "Hf": 0.01, "Li": 0.02, "Ce": 0.01}, "lowest_empty_state_shares": {"O": 0.03, "Si": 0.0, "Hf": 0.0, "Li": 0.0, "Ce": 0.97}, "threshold_shift_V": -0.418, "largest_force_left_eV_per_angstrom": 0.101, "dopants": {"Ce": {"effective_coordination_number": 4.05, "oxygen_bond_angstrom": 2.174, "share_of_its_oxygens_on_Si": 0.62, "share_of_its_oxygens_on_Hf": 0.38}, "Li": {"effective_coordination_number": 2.32, "oxygen_bond_angstrom": 1.887, "share_of_its_oxygens_on_Si": 0.56, "share_of_its_oxygens_on_Hf": 0.56}}, "Si_O_Si_bridges": 42, "oxygens_on_one_Si": 13, "O_O_bonds": 0}, "structure_from_the_learned_potentials": {"cell_angstrom": [10.5, 10.5, 29.0], "elements": "O Si O O O O O O Si Si O O O Si O O O Si O O Si O O O Si Si O Si Si Si Si O O O O O O Si Si O Si O Si O O O O O Si Si O O O Si O O O Si O O Si O Si O O Si Si O O O O O Hf O O O Hf O O O O O O O O O Hf O Hf O O O O O O O Hf O O O O O Hf O Hf O O O Hf O Hf Hf Hf O O O Hf O Hf Hf O O O Hf Hf O Hf O Hf O O Hf O O O Hf O Hf Hf Hf O Hf O O Li Li Ce Li Ce O Li O O O O O Ce Ce O O O O", "tags": "110000110001111101010001101100011000100010010101110001001001010101101000212111222211222212122122111221111212222212121111211221222122111112122111111111111111111111", "positions_angstrom": [[9.535, 6.573, 12.196], [0.813, 1.115, 9.608], [7.84, 9.416, 5.963], [8.157, 5.403, 7.752], [1.144, 0.239, 6.21], [3.814, 4.537, 5.95], [6.216, 8.92, 10.783], [4.09, 1.628, 11.997], [5.002, 1.686, 6.485], [2.759, 5.348, 6.913], [5.724, 2.92, 5.739], [2.456, 5.781, 16.052], [4.216, 10.405, 10.042], [3.324, 0.198, 11.498], [1.362, 3.883, 13.992], [5.44, 7.016, 12.528], [7.448, 3.324, 9.261], [8.947, 5.105, 11.711], [1.737, 1.59, 8.332], [2.208, 0.384, 12.9], [8.158, 5.497, 6.125], [0.932, 2.723, 6.012], [3.029, 6.828, 6.331], [9.264, 5.02, 10.107], [6.548, 10.018, 14.844], [9.995, 9.21, 9.015], [9.891, 8.539, 10.47], [0.47, 1.618, 16.241], [6.322, 9.556, 6.529], [4.019, 7.942, 6.947], [8.679, 4.283, 8.803], [5.355, 5.792, 10.262], [7.34, 5.282, 11.987], [1.177, 5.092, 6.812], [6.14, 9.698, 8.147], [0.122, 8.522, 5.967], [1.387, 8.007, 12.284], [4.744, 5.787, 8.809], [5.435, 4.437, 6.194], [9.903, 0.354, 9.065], [5.754, 5.58, 11.825], [5.652, 0.36, 5.869], [0.051, 3.935, 6.59], [9.592, 3.9, 12.518], [9.838, 3.474, 7.984], [5.01, 3.163, 10.144], [8.956, 8.503, 8.003], [1.852, 0.317, 10.571], [10.325, 8.014, 11.94], [6.167, 2.346, 9.382], [4.578, 7.365, 8.384], [5.369, 8.294, 6.115], [9.338, 4.465, 5.636], [5.536, 8.639, 12.249], [8.583, 6.984, 5.725], [2.973, 9.179, 6.856], [0.347, 2.424, 10.425], [1.333, 9.26, 6.814], [5.412, 1.902, 8.03], [2.6, 3.619, 11.3], [9.041, 8.372, 6.381], [6.627, 0.947, 10.054], [1.845, 1.586, 6.712], [6.608, 9.101, 13.422], [5.596, 4.886, 7.756], [4.131, 3.17, 11.512], [5.766, 10.084, 9.714], [3.397, 1.702, 6.302], [6.923, 1.051, 14.774], [3.217, 5.222, 8.496], [0.969, 8.95, 8.37], [6.674, 5.241, 5.495], [6.393, 7.718, 23.078], [0.33, 0.91, 14.793], [10.35, 5.98, 23.452], [1.633, 4.575, 18.471], [7.769, 9.378, 17.892], [1.144, 2.37, 19.507], [2.291, 9.476, 23.499], [5.096, 9.468, 23.448], [2.61, 4.221, 21.675], [10.39, 4.232, 21.488], [3.947, 9.45, 19.785], [6.488, 2.366, 19.545], [2.292, 5.97, 23.493], [7.866, 0.722, 21.688], [6.392, 0.719, 23.075], [7.538, 9.472, 23.505], [10.408, 4.177, 19.356], [10.397, 0.723, 21.492], [6.96, 4.087, 17.738], [10.342, 2.483, 23.442], [2.616, 0.721, 21.684], [1.652, 2.774, 16.398], [5.147, 7.713, 21.49], [7.868, 7.726, 21.694], [2.591, 9.399, 17.98], [8.988, 0.495, 17.969], [9.49, 5.994, 19.881], [5.139, 4.218, 21.482], [2.286, 2.475, 23.494], [4.903, 4.326, 12.409], [5.244, 0.69, 19.332], [9.168, 9.445, 19.877], [2.669, 2.612, 18.219], [10.398, 7.737, 21.499], [1.543, 7.364, 18.38], [7.862, 4.227, 21.682], [3.73, 5.97, 21.965], [7.533, 2.472, 23.494], [8.98, 5.976, 21.978], [1.142, 4.224, 23.072], [5.507, 4.163, 19.344], [5.145, 0.714, 21.487], [1.181, 9.569, 19.445], [5.095, 5.964, 23.444], [5.356, 7.712, 19.362], [5.153, 9.675, 15.544], [10.401, 7.833, 19.396], [2.979, 5.992, 17.943], [5.091, 2.471, 23.441], [6.467, 9.481, 19.476], [9.596, 4.832, 17.621], [1.148, 7.726, 23.082], [1.143, 0.725, 23.076], [7.673, 6.103, 15.758], [3.732, 9.471, 21.97], [7.538, 5.969, 23.503], [8.976, 2.476, 21.968], [4.017, 6.003, 19.801], [10.348, 9.484, 23.463], [3.726, 2.472, 21.964], [1.029, 0.671, 17.494], [9.531, 2.409, 16.446], [6.489, 0.764, 17.616], [7.864, 5.984, 17.753], [9.106, 7.779, 17.85], [6.388, 4.22, 23.07], [10.454, 0.662, 19.336], [8.984, 9.476, 21.982], [2.617, 7.724, 21.687], [7.86, 2.26, 17.919], [3.713, 0.777, 17.865], [4.107, 4.124, 17.863], [1.671, 3.767, 9.721], [8.73, 1.332, 14.866], [8.511, 7.451, 14.455], [5.084, 0.885, 16.216], [1.528, 9.305, 14.092], [4.093, 9.391, 12.345], [5.159, 8.045, 16.312], [10.383, 6.836, 15.039], [6.544, 7.682, 17.657], [3.974, 2.459, 19.856], [6.561, 5.944, 19.448], [4.004, 7.812, 17.779], [0.959, 2.566, 12.581], [0.64, 4.9, 15.75], [9.125, 2.55, 19.62], [2.156, 9.12, 16.05], [9.727, 8.924, 13.18], [7.784, 9.255, 15.741]]}, "structure_after_r2SCAN": {"cell_angstrom": [10.5, 10.5, 29.0], "elements": "O Si O O O O O O Si Si O O O Si O O O Si O O Si O O O Si Si O Si Si Si Si O O O O O O Si Si O Si O Si O O O O O Si Si O O O Si O O O Si O O Si O Si O O Si Si O O O O O Hf O O O Hf O O O O O O O O O Hf O Hf O O O O O O O Hf O O O O O Hf O Hf O O O Hf O Hf Hf Hf O O O Hf O Hf Hf O O O Hf Hf O Hf O Hf O O Hf O O O Hf O Hf Hf Hf O Hf O O Li Li Ce Li Ce O Li O O O O O Ce Ce O O O O", "tags": "110000110001111101010001101100011000100010010101110001001001010101101000212111222211222212122122111221111212222212121111211221222122111112122111111111111111111111", "positions_angstrom": [[9.308, 6.63, 12.195], [0.786, 1.138, 9.595], [7.84, 9.416, 5.963], [8.157, 5.403, 7.752], [1.144, 0.239, 6.21], [3.814, 4.537, 5.95], [6.116, 8.881, 10.705], [4.1, 1.593, 11.976], [5.002, 1.686, 6.485], [2.759, 5.348, 6.913], [5.724, 2.92, 5.739], [1.897, 5.851, 15.86], [4.176, 10.463, 9.98], [3.273, 0.208, 11.444], [1.423, 3.962, 13.846], [5.42, 7.025, 12.533], [7.448, 3.324, 9.261], [8.838, 5.106, 11.76], [1.737, 1.59, 8.332], [2.177, 0.457, 12.873], [8.158, 5.497, 6.125], [0.932, 2.723, 6.012], [3.029, 6.828, 6.331], [9.234, 4.956, 10.171], [6.236, 10.288, 14.619], [9.995, 9.21, 9.015], [9.822, 8.489, 10.418], [-0.045, 1.782, 15.973], [6.322, 9.556, 6.529], [4.019, 7.942, 6.947], [8.679, 4.283, 8.803], [5.283, 5.796, 10.284], [7.229, 5.18, 11.957], [1.177, 5.092, 6.812], [6.14, 9.698, 8.147], [0.122, 8.522, 5.967], [1.19, 7.98, 12.312], [4.744, 5.787, 8.809], [5.435, 4.437, 6.194], [9.903, 0.354, 9.065], [5.67, 5.562, 11.838], [5.652, 0.36, 5.869], [0.051, 3.935, 6.59], [9.492, 4.024, 12.749], [9.838, 3.474, 7.984], [5.05, 3.163, 10.17], [8.956, 8.503, 8.003], [1.795, 0.308, 10.557], [10.146, 8.022, 11.915], [6.176, 2.335, 9.382], [4.578, 7.365, 8.384], [5.369, 8.294, 6.115], [9.338, 4.465, 5.636], [5.404, 8.634, 12.149], [8.583, 6.984, 5.725], [2.973, 9.179, 6.856], [0.314, 2.45, 10.402], [1.333, 9.26, 6.814], [5.412, 1.902, 8.03], [2.601, 3.558, 11.236], [9.041, 8.372, 6.381], [6.623, 0.93, 10.053], [1.845, 1.586, 6.712], [6.419, 9.257, 13.284], [5.596, 4.886, 7.756], [4.126, 3.139, 11.504], [5.722, 10.1, 9.681], [3.397, 1.702, 6.302], [6.558, 1.313, 14.419], [3.217, 5.222, 8.496], [0.969, 8.95, 8.37], [6.674, 5.241, 5.495], [5.921, 7.896, 22.795], [0.091, 1.189, 14.463], [9.877, 6.157, 23.168], [1.344, 4.792, 18.551], [7.333, 9.556, 17.695], [0.681, 2.498, 19.16], [1.819, 9.653, 23.215], [4.624, 9.645, 23.164], [2.138, 4.398, 21.391], [9.918, 4.409, 21.205], [3.469, 9.641, 19.511], [6.02, 2.555, 19.265], [1.82, 6.147, 23.209], [7.394, 0.899, 21.404], [5.92, 0.896, 22.791], [7.066, 9.65, 23.221], [10.0, 4.332, 19.074], [9.925, 0.9, 21.208], [6.579, 4.312, 17.5], [9.87, 2.66, 23.159], [2.144, 0.898, 21.4], [1.036, 2.998, 16.297], [4.675, 7.89, 21.206], [7.396, 7.903, 21.41], [2.147, 9.567, 17.827], [8.454, 0.718, 17.778], [8.976, 6.165, 19.539], [4.667, 4.395, 21.198], [1.814, 2.652, 23.21], [4.808, 4.326, 12.439], [4.763, 0.89, 19.054], [8.676, 9.584, 19.581], [2.255, 2.896, 17.964], [9.926, 7.914, 21.215], [1.128, 7.585, 18.146], [7.39, 4.404, 21.398], [3.258, 6.147, 21.682], [7.061, 2.649, 23.21], [8.508, 6.153, 21.694], [0.67, 4.402, 22.788], [5.08, 4.382, 19.077], [4.673, 0.892, 21.203], [0.696, 9.758, 19.237], [4.623, 6.141, 23.16], [4.948, 7.851, 19.09], [4.823, 9.888, 15.249], [9.957, 8.012, 19.122], [2.514, 6.185, 17.685], [4.619, 2.648, 23.157], [5.975, 9.663, 19.211], [9.313, 4.982, 17.308], [0.676, 7.903, 22.798], [0.671, 0.902, 22.793], [7.552, 6.218, 15.52], [3.26, 9.648, 21.687], [7.066, 6.146, 23.219], [8.504, 2.653, 21.685], [3.617, 6.172, 19.525], [9.876, 9.661, 23.179], [3.254, 2.649, 21.68], [0.412, 0.694, 17.136], [8.976, 2.511, 16.074], [5.972, 0.951, 17.334], [7.555, 6.145, 17.56], [8.727, 7.99, 17.532], [5.916, 4.397, 22.786], [9.977, 0.852, 19.052], [8.512, 9.653, 21.699], [2.144, 7.901, 21.403], [7.36, 2.425, 17.637], [3.201, 0.988, 17.611], [3.709, 4.339, 17.563], [1.711, 3.774, 9.67], [8.159, 2.125, 14.316], [8.228, 7.783, 14.398], [4.478, 0.981, 16.033], [1.236, 9.432, 13.99], [3.937, 9.322, 12.2], [4.718, 8.285, 16.063], [10.168, 7.164, 14.858], [6.171, 7.819, 17.378], [3.52, 2.662, 19.586], [6.166, 6.136, 19.222], [3.6, 7.968, 17.538], [0.969, 2.553, 12.549], [0.135, 5.069, 15.214], [8.669, 2.743, 19.35], [1.958, 9.258, 15.868], [9.506, 9.073, 13.002], [7.439, 9.571, 15.574]]}, "run_times": ["melt and quench of 2 cells with the learned potential PET-MAD, 64 runs (162 atoms): 2,129 to 5,358 s each on 4 vCPUs (AMD EPYC, Intel Xeon).", "r²SCAN relaxation, 128 runs (162 atoms): 332 to 5,263 s each on 16 vCPUs (AMD EPYC, Intel Xeon).", "HSE06 single point, 4 runs (162 atoms): 456 to 1,578 s each on 16 vCPUs (AMD EPYC, Intel Xeon)."]}